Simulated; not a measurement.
{"series": "Ru in place of Si at the grain boundaries of TiSi2 (C54)", "what_changes": "the boundary", "about": "These values are gathered from the members' own records, and the series may have further members that aren't given here. A pair of members is compared in the methods that have both. The methods disagree on it if two put it in opposite orders, each by more than any stated margin, and it's otherwise too close to tell if one is within that margin. Signs are counted likewise. A percentage is null where the mean size is within the margin. Agreement between methods doesn't show that they're right.", "quantities": [{"quantity": "segregation energy, in eV: the guest's lowest form at the boundary less its lowest in the bulk, so negative where it's bound", "methods_and_checks": ["r²SCAN relaxations, from a learned potential's search, with the other methods as single points on those structures, scaled to their own lattices. They're at 0 K, with one guest in a small periodic cell. A guest is kept to its named sort of site, in the bulk too, though it may prefer another. In our tests on 6 cases in conducting compounds, twice the area moved the lowest segregation energy by 0.03 eV on average (3% of the mean size, and at most 0.05 eV), and the change in the work of separation by 0.02 eV on average (2% of the mean size, and at most 0.03 eV). Harder searches on other potentials found a form over 0.05 eV lower, in the bulk or at the boundary, in 1 of 20 random cases, and on the faces in 1 of 20. The wider cells were of NiAl, RuAl and TiN, the searches were in those, ZrN and TaN, and neither had a silicide or an antisite. Too few measurements could be compared to pass or fail our segregation energies in conducting compounds. Against the only one, a loosely measured free energy in NiAl, r²SCAN bound the guest too strongly, by 438% of the measured size."], "members": [{"member": "(011) twin boundary", "r²SCAN": -0.61, "PBEsol": -0.58, "RPBE": -0.57}, {"member": "(101) twin boundary", "r²SCAN": -1.1, "PBEsol": -0.89, "RPBE": -0.95}, {"member": "(131) twin boundary", "r²SCAN": -1.44, "PBEsol": -1.42, "RPBE": -1.34}, {"member": "(113) twin boundary", "r²SCAN": -2.44, "PBEsol": -2.25, "RPBE": -2.25}], "agreement": {"margin": 0.05, "all methods": {"on_each_member's_sign": {"agree": 4, "disagree": 0}, "on_each_pair's_order": {"agree": 6, "disagree": 0}}, "PBEsol against r²SCAN": {"on_each_member's_sign": {"agree": 4, "disagree": 0}, "on_each_pair's_order": {"agree": 6, "disagree": 0}, "mean_difference": 0.113, "mean_absolute_difference_as_percent_of_the_mean_size": 8.1, "mean_absolute_difference_in_changes_between_members_as_percent_of_their_mean_size": 12.5}, "RPBE against r²SCAN": {"on_each_member's_sign": {"agree": 4, "disagree": 0}, "on_each_pair's_order": {"agree": 6, "disagree": 0}, "mean_difference": 0.12, "mean_absolute_difference_as_percent_of_the_mean_size": 8.6, "mean_absolute_difference_in_changes_between_members_as_percent_of_their_mean_size": 8.6}}}, {"quantity": "change in the ideal work of separation, in eV for each guest, when the boundary is parted into two free faces, with the guest in its lowest form on or just under either face", "methods_and_checks": ["r²SCAN relaxations, from a learned potential's search, with the other methods as single points on those structures, scaled to their own lattices. They're at 0 K, with one guest in a small periodic cell. A guest is kept to its named sort of site, in the bulk too, though it may prefer another. In our tests on 6 cases in conducting compounds, twice the area moved the lowest segregation energy by 0.03 eV on average (3% of the mean size, and at most 0.05 eV), and the change in the work of separation by 0.02 eV on average (2% of the mean size, and at most 0.03 eV). Harder searches on other potentials found a form over 0.05 eV lower, in the bulk or at the boundary, in 1 of 20 random cases, and on the faces in 1 of 20. The wider cells were of NiAl, RuAl and TiN, the searches were in those, ZrN and TaN, and neither had a silicide or an antisite. Too few measurements could be compared to pass or fail our changes to cohesion in conducting compounds. r²SCAN had the right sign for 0 of 2 guests that mechanical tests find to strengthen NiAl's boundaries, or for 2 of 2 with the guest left where the cut finds it. No other compound was checked."], "members": [{"member": "(011) twin boundary", "note": "Relaxed again without the guest, the host of the lowest form on the faces ends in another form, 0.19 eV below the clean parted cell in r²SCAN. The guest's energies there count from that host. If it takes that form only once the guest has gone, they're too high by as much.", "r²SCAN": -1.0, "PBEsol": -0.93, "RPBE": -0.92}, {"member": "(101) twin boundary", "note": "The host's moves on the faces count from a stored cell, which moves by up to 0.6 Å with no guest. In r²SCAN, on the faces, the cell without the guest is magnetic, which may be an artefact.", "r²SCAN": -0.57, "PBEsol": -0.67, "RPBE": -0.6}, {"member": "(131) twin boundary", "r²SCAN": 0.2, "PBEsol": 0.35, "RPBE": 0.24}, {"member": "(113) twin boundary", "note": "Relaxed again without the guest, the host of the lowest form on the faces ends in another form, 0.15 eV below the clean parted cell in r²SCAN. The guest's energies there count from that host. If it takes that form only once the guest has gone, they're too high by as much. So its faces are metastable, and the value of a guest that disturbs them is unsure by up to about 0.5 eV. ", "r²SCAN": 0.39, "PBEsol": 0.3, "RPBE": 0.34}], "agreement": {"margin": 0.05, "all methods": {"on_each_member's_sign": {"agree": 4, "disagree": 0}, "on_each_pair's_order": {"agree": 5, "disagree": 0, "too_close_to_tell": 1}}, "PBEsol against r²SCAN": {"on_each_member's_sign": {"agree": 4, "disagree": 0}, "on_each_pair's_order": {"agree": 5, "disagree": 0, "too_close_to_tell": 1}, "mean_difference": 0.0075, "mean_absolute_difference_as_percent_of_the_mean_size": 19.0, "mean_absolute_difference_in_changes_between_members_as_percent_of_their_mean_size": 18.4}, "RPBE against r²SCAN": {"on_each_member's_sign": {"agree": 4, "disagree": 0}, "on_each_pair's_order": {"agree": 6, "disagree": 0}, "mean_difference": 0.01, "mean_absolute_difference_as_percent_of_the_mean_size": 9.3, "mean_absolute_difference_in_changes_between_members_as_percent_of_their_mean_size": 9.3}}}]}